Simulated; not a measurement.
{"formula": "Rb2ScNpSe4", "space_group": "P2/m", "property": "relaxed structure and formation energy", "method": {"name": "r²SCAN+rVV10", "program": "dft", "known_error": "On compounds of Pa to Cm in our tests, with or without rVV10, it missed over 50 measured formation enthalpies by 0.07 to 0.08 eV per atom and 147 volumes by 2.2% on average."}, "notes": ["A learned potential took the relaxation's first steps, and DFT finished it. No distortion of lower symmetry was looked for, except any that an order of spins or orbitals brings, so the crystal may be unstable against one.", "The values with spin–orbit coupling rest on a further run, with no atom moved and the spins started along c. All the others leave it out. With Pa to Cm we haven't tested the coupling's effect on the formation energy against measurement, and it can differ much between functionals and between programs.", "The hull is built from a list of measured and predicted phases of these elements, in the same method. Most of those were relaxed by a learned potential and then loosely by DFT, which in a few left the potential's cell as it was.", "In our tests the cohesive energies of 22 transition metals missed by 0.4 eV per atom on average, and a compound carries its elements' errors in proportion.", "In our tests the cohesive energies of Th to Cm missed by up to 1 eV per atom.", "A label such as Rb1 counts that element's sites, in the structure's order.", "The formation energy is relative to bcc Rb, hcp Sc (ferromagnetic in r²SCAN+rVV10, unlike the real metal; the moments lower that metal by about 40 meV per Sc atom), α-Np and trigonal Se.", "Our list of phases has no other structure of this formula, so none was compared.", "A partly filled 5f shell has several states in r²SCAN, and a calculation can end in one that is up to 0.1 eV per atom above the lowest, with another gap and another ranking of the magnetic orders.", "The moments on neptunium are the spins alone, without the orbital moment, which opposes the spin and is usually as large or larger. The real moments on neptunium, and their order, may be quite different, or they may vanish.", "Neptunium has no stable isotope, so this crystal is radioactive.", "Its two gaps alone don't show whether spin–orbit coupling has inverted the bands.", "With spin–orbit coupling a gap in r²SCAN+rVV10 is usually too narrow, unless the bands are inverted, so it needn't be nearer the real one than the gap without.", "r²SCAN+rVV10 can choose the wrong magnetic order, or give one to a crystal that really has none."], "caution": "Some of these results are doubtful; see the notes after them.", "structure": {"cell": {"a": 7.229, "b": 4.167, "c": 8.217, "beta": 106.91}, "sites": [["Rb", "1a", 0, 0, 0], ["Rb", "1e", 0.5, 0.5, 0], ["Sc", "1f", 0, 0.5, 0.5], ["Np", "1g", 0.5, 0, 0.5], ["Se", "2m", 0.2148, 0, 0.6904], ["Se", "2n", 0.2501, 0.5, 0.3029]], "relaxed_in": "r²SCAN+rVV10", "before_relaxation": {"source": "a calculated one from the Alexandria database", "space_group": "P2/m", "cell": {"a": 7.221, "b": 4.188, "c": 8.323, "beta": 106.86}, "sites": [["Rb", "1a", 0, 0, 0], ["Rb", "1e", 0.5, 0.5, 0], ["Sc", "1f", 0, 0.5, 0.5], ["Np", "1g", 0.5, 0, 0.5], ["Se", "2m", 0.2172, 0, 0.6887], ["Se", "2n", 0.2562, 0.5, 0.3064]]}}, "values": {"formation_energy_eV_per_atom": -1.81, "energy_above_hull_meV_per_atom": 20, "cohesive_energy_eV_per_atom": 4.51, "band_gap_eV": 0.54, "gap_is_direct": true, "least_direct_gap_eV": 0.54, "density_g_per_cm3": 5.39, "volume_Å3_per_atom": 29.6, "magnetic_order": "antiferromagnetic", "kind_of_order_is_decided_in_this_method": false, "net_moment_μB_per_formula_unit": 0.0, "formation_energy_with_spin_orbit_eV_per_atom": -1.786, "band_gap_with_spin_orbit_eV": 0.41, "dimensions_of_bonding": 3, "is_polar": false, "nearest_neighbours_Å": {"Sc–Se": 2.76, "Np–Se": 2.92, "Rb–Se": 3.34}, "neighbours": {"Rb1": "6 Se at 3.34 Å", "Rb2": "6 Se at 3.47 Å [RbSe₆ octahedron, angles 74 to 106°]", "Sc": "6 Se (2 at 2.76 and 4 at 2.79 Å) [ScSe₆ octahedron, angles 83 to 97°]", "Np": "6 Se (4 at 2.92 and 2 at 2.93 Å) [NpSe₆ octahedron, angles 83 to 97°]", "Se1": "2 Sc at 2.79 Å, 1 Np at 2.93 Å and 3 Rb (1 at 3.34 and 2 at 3.47 Å)", "Se2": "1 Sc at 2.76 Å, 2 Np at 2.92 Å and 3 Rb (2 at 3.34 and 1 at 3.47 Å)"}, "lowest_mixture_of_other_formulas": [{"formula": "RbNpSe2", "space_group": "R-3m", "share_of_atoms": 0.5, "formation_energy_eV_per_atom": -1.794, "structure_is_from": "Alexandria"}, {"formula": "RbScSe2", "space_group": "R-3m", "share_of_atoms": 0.5, "formation_energy_eV_per_atom": -1.867, "structure_is_by_analogy": true}], "energy_above_that_mixture_meV_per_atom": 20}, "notes_on_the_results": {"notes": ["Through its 6 Se, Sc shares edges with 2 Sc and 4 Np. Through its 6 Se, Np shares edges with 4 Sc and 2 Np. That count leaves out Rb.", "The magnetic order is undecided, since the lowest states are too close to rank with confidence.", "The gap depends on the order: in r²SCAN+rVV10 and on the same k-points, another state, with a net moment of 4.0 μB per formula unit, has a gap that is 0.22 eV narrower.", "Its gap is called direct or indirect in the zone of the magnetic cell, which is twice as large as the crystal's primitive cell and folds its bands. r²SCAN puts the filled 5f levels of neptunium too high and the empty ones too low, so the real gap may be much wider than r²SCAN's.", "A run with spin–orbit coupling can settle in several states, so it was started both afresh and from the saved density of a run without the coupling. The start from the density gives the values with the coupling, since it ended 169 meV per Np atom below the fresh start, which had a gap of 0.14 eV. These starts can't rule out a still lower state. Each run that read the density was on the DFT code, and its time includes a repeat of the run that saved it."]}, "run_times": {"relaxation_and_ground_state": ["The learned potential PET-OMat, first guess at the structure, which DFT may not use (8 atoms): 6 s on 4 vCPUs (AMD EPYC).", "r²SCAN+rVV10 single point, 5 runs (8 atoms, spin-polarised): from 69 s (96 k-points, light settings) to 3.5 min (36 k-points) on 4 vCPUs (Intel Xeon), summing to 8.8 min.", "r²SCAN+rVV10 single point, 16 runs (spin-polarised): from 15 s (16 atoms, 40 k-points, light settings) to 7.0 min (32 atoms, 48 k-points) on 16 vCPUs, summing to 28 min.", "r²SCAN+rVV10 relaxation, 2 runs (spin-polarised): 2.3 min (8 atoms, 80 k-points, 6 steps) and 7.7 min (32 atoms, 24 k-points, 4 steps) on 16 vCPUs (Intel Xeon).", "r²SCAN+rVV10 single point with band energies, 3 runs (16 atoms, spin-polarised): from 3.2 min (24 k-points, bands at 12 k-points) to 8.5 min (96 k-points, bands at 108 k-points) on 16 vCPUs (Intel Xeon), summing to 20 min.", "r²SCAN+rVV10+SOC single point with band energies, 2 runs (16 atoms, 24 k-points): 21 min (bands at 12 k-points) and 53 min (with a search for the band edges over many further k-points) on 16 vCPUs (Intel Xeon).", "r²SCAN+rVV10+SOC single point with band energies, 2 runs (16 atoms, 24 k-points): 47 min (bands at 12 k-points) and 2.4 h (with a search for the band edges over many further k-points) on 4 vCPUs (Intel Xeon).", "Together these used 49 vCPU-hours."]}}